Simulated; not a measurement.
{"formula": "Ca3ZnGe3", "space_group": "C2/m", "property": "optical response and colour of a metal", "method": {"name": "r²SCAN", "program": "dft", "known_error": "In our tests on 21 metals, its reflectance near 633 nm missed the measured one by 4 percentage points in the median, but by 19 to 28 in copper, TiN and AuAl₂, and in an earlier test by 38 in VN."}, "notes": ["The spectrum is that of independent particles, without local fields or spin–orbit coupling. The free electrons' damping isn't calculated, but taken as 0.1 eV. The transitions between bands are smeared by 0.1 eV, and their lifetimes, which would smooth peaks and dips, are left out.", "A reflectance is a flat surface's at normal incidence, and the colour is that of its mirror reflection in daylight. They and ε are means over polarisations. The film is free-standing and has that mean ε, and the sunlight is AM1.5G. The sphere is far smaller than the wavelength, and a value for a range is a mean over photon energy."], "structure": {"cell": {"a": 10.676, "b": 4.516, "c": 14.194, "beta": 110.88}, "sites": [["Ca", "4i", 0.0347, 0, 0.3812], ["Ca", "4i", 0.0977, 0, 0.9222], ["Ca", "4i", 0.2436, 0, 0.226], ["Zn", "4i", 0.2577, 0, 0.6023], ["Ge", "4i", 0.3698, 0, 0.4603], ["Ge", "4i", 0.388, 0, 0.9239], ["Ge", "4i", 0.4596, 0, 0.7682]], "relaxed_in": "r²SCAN", "starting_structure": "a calculated one from the Alexandria database"}, "values": {"unscreened_plasma_energy_of_free_electrons_eV": null, "polarisation_of_plasmon_and_onset": "none, as they are those of the mean ε", "lowest_plasmon_eV": null, "interband_onset_eV": null, "reflectance_percent": {"450 nm": 50, "550 nm": 49, "633 nm": 46, "650 nm": 45}, "permittivity_at_633_nm": {"ε1": 18, "ε2": 16}, "interband_ε2": {"0.5 eV": 17, "0.75 eV": 14, "1 eV": 12, "1.25 eV": 12, "1.5 eV": 11, "2 eV": 18, "3 eV": 19, "5 eV": 6.2}, "colour_CIELAB": {"L*": 75, "a*": -1, "b*": -2, "C*": 2}, "sunlight_absorbed_by_an_opaque_piece_percent": 55, "daylight_through_a_10_nm_film_percent": 21, "width_of_hyperbolic_range_eV": 0.0, "absorption_of_a_small_sphere_in_water_um2_per_um3": {"400 to 700 nm": 9.7, "700 to 1350 nm": 4.4}, "mean_interband_ε2_from_800_to_2500_nm": 13}, "ground_state": {"method": "r²SCAN", "program": "dft", "energy_above_hull_meV_per_atom": 29, "magnetic_order": "none"}, "notes_on_the_results": {"notes": ["In this method it is a semimetal, whose few free carriers depend on how the Fermi level is smeared. Their plasma energy comes out about 1.5 eV (1.8 along b, 1.4 nearly perpendicular to the bc plane and 1.1 at 3° from c), which is too rough to count as a value, and the plasmon gets none either.", "Up to 8 eV, the mean ε₂ of the transitions between bands has a local peak of 21 at 2.2 eV. It is already over 1 at 0.3 eV, the lowest energy that is looked at, so no onset is given.", "At 633 nm, by axis, ε is 12 + 11i along b, 18 + 16i at 3° from a and 22 + 21i nearly perpendicular to the ab plane. Depending on the polarisation, the reflectance runs from 40 to 51%, a contrast of 11 points.", "The absorption of a small sphere of it in water has no strong, clear peak between 0.5 and 5 eV, but rises to 87 μm² per μm³ by 5 eV. The sphere's plasmon needs ε₁ near −3.5 and a small ε₂.", "From 2.65 eV to 3.72 eV, ε₁ is negative for one polarisation and positive for another, and that is the widest of several such stretches. But to count as hyperbolic it has to be larger in size than ε₂ in both, and no such range is 0.05 eV wide. Within that stretch it comes nearest at 3.16 eV, where ε is −5.1 + 19i at 41° from a and 3.5 + 14i along b."]}, "run_times": {"this_property": ["r²SCAN single point with independent-particle optics (14 atoms, 225 k-points, 205 bands, k·p interpolation between the k-points): 85 s on 16 vCPUs (AMD EPYC)."]}}